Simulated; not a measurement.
{"material": "amorphous SiO₂/largely crystalline HfO₂ with an oxide layer of 75% V and 25% Tc", "family": "dipole layers between amorphous silica and largely crystalline hafnia", "design": {"dopant": "Tc", "codopant": "V", "share": 75}, "added_cations_1e14_per_cm2": {"Tc": 1.81, "V": 5.44}, "method": "Learned potentials made this structure. NEP89 quenched the two films, and PET-MAD relaxed them, and then, with every mass set to 25 u, melted the middle of the stack at 5000 K, held it at 3200 K for 4.5 ps, cooled it to 1400 K in 9 ps and then to 100 K, and relaxed it. r²SCAN at 500 eV (PAW, Γ point, dipole correction) then relaxed it for up to 12 steps, towards 0.12 eV/Å. Atoms tagged 0 stayed where the potentials put them, and those tagged 2 moved as one body. The undoped stacks' and crystalline oxides' values were calculated beforehand in the DFT code, with the same PAW files. A threshold shift is the vacuum step of a blank, which is the same stack with a layer of HfO₂, less this stack's. In trials with Tc alone, no chain of bonds joined the silica to the hafnia in 8 of 11 cells. The shift of such a cell is that of two separate faces with the oxide between them, and not of a bonded gate stack.", "check_against_measurements": "This method missed its check: for six elements, differences between mean shifts were 0.32 V off, where 0.25 was allowed and predicting no change gives 0.44. That supports a large change's direction, and not its size. The other quantities are unchecked. No measured shift was compared for Tc. No measured shift was compared for V.", "limits": "There is no silicon channel, gate metal or fixed charge, and the layer was put at the interface by hand. The potentials have no explicit long-range electrostatics. PET-MAD's energies favour large dipoles more than r²SCAN's do, so it probably exaggerates differences between layers. The slab's free faces can set its gap. The melt's height is fixed by an assumed volume for each oxide, which the added thickness mostly repeats.", "note": "This is one small glass. Its step scatters from glass to glass by 0.6 to 1.2 V, depending on the layer, so only the mean of many is a prediction. A state's shares are as the DFT code divides it among the atoms, and another division would give other shares.", "zero_of_the_shifts": "The blank only adds HfO₂ to HfO₂, which should shift nothing, yet its vacuum step lies 0.26 ± 0.05 V from that of the stack with no layer, for an unknown cause. So the zero of these shifts is unsure by about that much, and those from the blank were mostly more negative than the measured ones. This layer's mean shift is negative from the blank and positive from the stack with no layer, so the calculation doesn't show which way it moves a threshold.", "r2SCAN": {"vacuum_step_hafnia_less_silica_eV": -0.839, "slab_gap_eV": 1.948, "highest_filled_state_shares": {"Si": 0.0, "O": 0.96, "Hf": 0.04, "V": 0.0, "Tc": 0.0}, "lowest_empty_state_shares": {"Si": 0.0, "O": 0.21, "Hf": 0.02, "V": 0.76, "Tc": 0.0}, "threshold_shift_V": -0.402, "largest_force_left_eV_per_angstrom": 1.145, "dopants": {"Tc": {"effective_coordination_number": 3.79, "oxygen_bond_angstrom": 1.716, "share_of_its_oxygens_on_Si": 0.12, "share_of_its_oxygens_on_Hf": 0.38}, "V": {"effective_coordination_number": 3.77, "oxygen_bond_angstrom": 1.721, "share_of_its_oxygens_on_Si": 0.18, "share_of_its_oxygens_on_Hf": 0.5}}, "Si_O_Si_bridges": 44, "oxygens_on_one_Si": 8, "O_O_bonds": 0}, "structure_from_the_learned_potentials": {"cell_angstrom": [10.5, 10.5, 31.0], "elements": "Si Si O O O O Si Si O Si Si Si O O Si O O O O O Si Si Si O Si Si O O Si Si O Si O O O O O Si Si O O O O O O O O O O O Si O Si O O O Si O O O Si O O O O O O O O Si Si O O O O O Hf Hf Hf O O O Hf O O O O O Hf O Hf O Hf O O O O Hf O O Hf O Hf Hf Hf O O Hf Hf O Hf O O O O O Hf O O O O O Hf Hf Hf O Hf O Hf O O O O O O Hf O O O O O Hf O Hf O O O O O O O V O O O Tc O V O O O O O O O O V O V V V Tc O O", "tags": "111011101000100000101010100111110001000011100110010010100101111001100101112111111212122221212121122212221112112222121112212121122211112222221121111111111111111111111111111111", "positions_angstrom": [[3.434, 0.872, 12.203], [8.005, 1.118, 9.333], [1.888, 5.679, 9.766], [2.651, 1.291, 7.442], [3.927, 10.18, 13.197], [8.761, 9.752, 12.318], [4.593, 8.801, 12.682], [8.625, 1.405, 6.332], [8.048, 7.52, 13.15], [2.862, 2.906, 7.372], [1.826, 6.92, 8.725], [10.411, 3.842, 6.282], [4.492, 7.685, 13.884], [6.499, 3.457, 7.605], [7.624, 4.631, 7.65], [4.256, 3.054, 6.451], [7.015, 5.874, 6.826], [8.949, 10.359, 5.91], [6.151, 9.094, 12.372], [7.37, 8.236, 5.784], [8.917, 0.81, 11.97], [3.783, 0.12, 7.479], [2.307, 4.144, 10.1], [3.461, 9.398, 6.448], [7.647, 8.615, 12.008], [7.291, 8.768, 8.99], [8.755, 1.414, 7.975], [9.908, 0.239, 16.705], [0.028, 3.082, 11.612], [7.711, 3.891, 10.447], [10.208, 1.674, 12.404], [5.057, 7.19, 15.334], [2.096, 7.242, 5.579], [6.136, 8.044, 8.1], [7.091, 1.838, 5.846], [2.814, 4.391, 14.287], [9.135, 4.276, 7.195], [0.604, 6.722, 6.066], [6.324, 7.329, 6.636], [3.176, 3.6, 8.83], [2.662, 2.015, 13.017], [9.326, 7.533, 15.486], [7.236, 2.425, 9.873], [7.843, 4.937, 9.213], [9.776, 2.42, 5.7], [7.618, 8.116, 10.455], [1.772, 8.323, 9.607], [1.421, 3.504, 6.865], [3.222, 7.095, 7.902], [9.144, 3.794, 11.184], [3.409, 7.758, 6.424], [8.639, 8.682, 8.031], [7.897, 7.919, 14.731], [4.869, 7.239, 5.915], [3.877, 8.423, 11.252], [10.0, 7.893, 5.801], [8.78, 8.806, 6.382], [2.505, 0.122, 11.072], [7.026, 10.352, 9.238], [6.553, 4.115, 11.565], [2.446, 3.634, 12.942], [6.674, 7.041, 15.284], [1.009, 3.144, 10.292], [5.224, 0.85, 7.255], [3.758, 9.966, 8.94], [0.858, 3.878, 12.725], [3.129, 4.134, 11.518], [0.204, 5.249, 5.446], [0.657, 6.54, 7.683], [2.954, 9.308, 10.197], [5.748, 2.313, 6.733], [9.167, 0.795, 10.37], [6.08, 2.295, 21.692], [7.606, 1.498, 16.37], [7.866, 2.527, 25.549], [0.175, 4.756, 19.551], [2.013, 5.821, 20.039], [4.518, 6.949, 18.28], [5.005, 7.787, 21.478], [0.122, 0.083, 19.71], [8.85, 3.293, 17.729], [2.616, 6.031, 25.543], [10.072, 7.904, 21.378], [10.308, 2.53, 25.492], [8.275, 1.116, 20.059], [7.868, 6.025, 25.544], [2.609, 9.53, 25.546], [10.262, 7.782, 23.535], [9.012, 7.779, 25.122], [10.315, 5.759, 13.674], [6.426, 9.526, 24.022], [0.697, 2.545, 21.784], [9.013, 0.776, 25.124], [1.049, 5.895, 21.843], [7.539, 4.273, 23.732], [4.134, 1.24, 17.972], [0.942, 9.636, 21.869], [3.76, 0.778, 25.122], [5.012, 0.777, 23.537], [7.541, 0.774, 23.736], [2.739, 2.531, 18.869], [5.012, 7.776, 23.535], [3.76, 7.78, 25.119], [3.762, 4.279, 25.124], [9.906, 0.915, 21.516], [6.178, 9.487, 21.903], [8.658, 7.872, 19.872], [1.176, 6.032, 24.016], [7.444, 9.615, 20.043], [6.307, 6.251, 21.807], [6.426, 6.026, 24.021], [7.54, 7.778, 23.734], [5.012, 4.277, 23.539], [10.263, 0.778, 23.536], [5.798, 0.297, 19.808], [10.309, 6.031, 25.489], [2.598, 4.999, 16.171], [3.009, 1.041, 20.349], [0.599, 8.322, 13.285], [2.29, 7.782, 23.728], [2.291, 0.781, 23.73], [2.711, 6.136, 18.038], [6.425, 2.524, 24.022], [7.495, 6.262, 20.159], [1.173, 9.531, 24.017], [6.459, 2.87, 18.964], [4.731, 0.566, 21.369], [10.304, 9.531, 25.491], [1.177, 2.53, 24.019], [2.615, 2.53, 25.548], [8.864, 9.611, 21.613], [8.696, 2.582, 21.879], [9.023, 6.12, 21.599], [3.773, 9.01, 18.644], [5.051, 9.526, 25.489], [9.013, 4.275, 25.119], [5.057, 2.526, 25.496], [5.058, 6.03, 25.495], [7.861, 9.527, 25.554], [2.291, 4.28, 23.732], [3.042, 3.431, 17.159], [9.89, 4.244, 21.501], [10.263, 4.276, 23.534], [2.1, 9.608, 20.092], [7.778, 9.493, 15.031], [7.862, 9.779, 18.061], [0.779, 2.3, 18.326], [5.541, 2.873, 13.724], [4.446, 5.867, 16.035], [8.039, 4.214, 20.287], [1.098, 7.815, 19.957], [9.862, 4.613, 17.957], [4.777, 1.554, 11.527], [8.499, 5.694, 18.048], [6.101, 7.9, 19.714], [0.279, 7.155, 14.438], [3.775, 6.775, 20.276], [8.071, 10.5, 16.523], [6.539, 4.057, 16.449], [3.272, 10.226, 15.87], [6.043, 5.547, 18.638], [0.473, 4.874, 16.721], [1.832, 10.394, 17.982], [1.716, 6.909, 15.366], [3.608, 9.314, 21.439], [4.724, 8.149, 16.612], [0.368, 0.657, 18.07], [5.83, 10.328, 16.601], [7.303, 2.527, 20.487], [7.096, 4.199, 17.89], [6.078, 2.518, 12.296], [4.267, 10.185, 17.205], [7.558, 1.543, 12.491], [2.887, 4.049, 20.024]]}, "structure_after_r2SCAN": {"cell_angstrom": [10.5, 10.5, 31.0], "elements": "Si Si O O O O Si Si O Si Si Si O O Si O O O O O Si Si Si O Si Si O O Si Si O Si O O O O O Si Si O O O O O O O O O O O Si O Si O O O Si O O O Si O O O O O O O O Si Si O O O O O Hf Hf Hf O O O Hf O O O O O Hf O Hf O Hf O O O O Hf O O Hf O Hf Hf Hf O O Hf Hf O Hf O O O O O Hf O O O O O Hf Hf Hf O Hf O Hf O O O O O O Hf O O O O O Hf O Hf O O O O O O O V O O O Tc O V O O O O O O O O V O V V V Tc O O", "tags": "111011101000100000101010100111110001000011100110010010100101111001100101112111111212122221212121122212221112112222121112212121122211112222221121111111111111111111111111111111", "positions_angstrom": [[3.448, 0.894, 12.18], [8.02, 1.106, 9.337], [1.876, 5.674, 9.75], [2.651, 1.291, 7.442], [4.018, 10.23, 13.167], [8.83, 9.703, 12.306], [4.691, 8.849, 12.663], [8.625, 1.405, 6.332], [8.083, 7.368, 12.933], [2.862, 2.906, 7.372], [1.826, 6.92, 8.725], [10.411, 3.842, 6.282], [4.678, 7.756, 13.892], [6.499, 3.457, 7.605], [7.624, 4.631, 7.65], [4.256, 3.054, 6.451], [7.015, 5.874, 6.826], [8.949, 10.359, 5.91], [6.234, 9.145, 12.302], [7.37, 8.236, 5.784], [8.941, 0.777, 11.966], [3.783, 0.12, 7.479], [2.29, 4.147, 10.09], [3.461, 9.398, 6.448], [7.701, 8.589, 11.946], [7.291, 8.768, 8.99], [8.755, 1.414, 7.975], [9.761, 0.002, 16.509], [0.014, 3.108, 11.661], [7.722, 3.89, 10.448], [10.207, 1.671, 12.403], [5.286, 7.135, 15.277], [2.096, 7.242, 5.579], [6.136, 8.044, 8.1], [7.091, 1.838, 5.846], [2.904, 4.44, 14.215], [9.135, 4.276, 7.195], [0.604, 6.722, 6.066], [6.324, 7.329, 6.636], [3.176, 3.6, 8.83], [2.66, 2.031, 12.993], [9.549, 7.208, 15.072], [7.265, 2.42, 9.873], [7.843, 4.937, 9.213], [9.776, 2.42, 5.7], [7.652, 8.086, 10.406], [1.792, 8.312, 9.627], [1.421, 3.504, 6.865], [3.222, 7.095, 7.902], [9.136, 3.82, 11.219], [3.409, 7.758, 6.424], [8.639, 8.682, 8.031], [8.035, 7.612, 14.541], [4.869, 7.239, 5.915], [3.92, 8.445, 11.263], [10.0, 7.893, 5.801], [8.78, 8.806, 6.382], [2.509, 0.116, 11.08], [7.026, 10.352, 9.238], [6.544, 4.089, 11.554], [2.433, 3.652, 12.925], [6.839, 6.701, 15.111], [0.995, 3.16, 10.337], [5.224, 0.85, 7.255], [3.758, 9.966, 8.94], [0.821, 3.901, 12.805], [3.099, 4.154, 11.504], [0.204, 5.249, 5.446], [0.657, 6.54, 7.683], [2.971, 9.307, 10.207], [5.748, 2.313, 6.733], [9.184, 0.76, 10.363], [5.989, 2.25, 21.469], [7.631, 1.392, 15.875], [7.774, 2.492, 25.347], [0.134, 4.653, 19.323], [1.968, 5.754, 19.846], [4.529, 6.881, 18.125], [4.919, 7.742, 21.295], [0.11, 0.188, 19.498], [8.856, 3.169, 17.533], [2.524, 5.996, 25.34], [9.987, 7.865, 21.17], [10.216, 2.495, 25.289], [8.18, 1.054, 19.885], [7.776, 5.99, 25.342], [2.517, 9.496, 25.344], [10.169, 7.747, 23.333], [8.92, 7.744, 24.919], [11.129, 6.564, 12.775], [6.334, 9.492, 23.819], [0.608, 2.506, 21.578], [8.921, 0.741, 24.921], [0.97, 5.832, 21.636], [7.447, 4.238, 23.53], [3.83, 0.972, 17.569], [0.852, 9.611, 21.644], [3.668, 0.743, 24.92], [4.92, 0.742, 23.335], [7.449, 0.739, 23.533], [2.73, 2.477, 18.592], [4.92, 7.741, 23.332], [3.668, 7.744, 24.916], [3.67, 4.244, 24.921], [9.825, 0.871, 21.318], [6.086, 9.46, 21.692], [8.58, 7.829, 19.647], [1.084, 5.996, 23.813], [7.326, 9.563, 19.846], [6.236, 6.206, 21.624], [6.334, 5.99, 23.818], [7.448, 7.743, 23.531], [4.92, 4.242, 23.336], [10.171, 0.743, 23.334], [5.66, 0.244, 19.578], [10.217, 5.996, 25.286], [2.607, 4.991, 16.099], [2.952, 0.985, 20.064], [0.884, 9.092, 13.688], [2.198, 7.747, 23.525], [2.199, 0.746, 23.528], [2.654, 6.135, 17.888], [6.333, 2.489, 23.82], [7.422, 6.207, 20.002], [1.081, 9.496, 23.814], [6.448, 2.799, 18.753], [4.632, 0.52, 21.15], [10.212, 9.496, 25.289], [1.084, 2.495, 23.816], [2.523, 2.496, 25.345], [8.784, 9.567, 21.39], [8.599, 2.557, 21.683], [8.954, 6.08, 21.408], [3.773, 8.869, 18.375], [4.959, 9.492, 25.287], [8.921, 4.24, 24.917], [4.965, 2.492, 25.293], [4.966, 5.996, 25.292], [7.769, 9.492, 25.352], [2.199, 4.245, 23.53], [3.331, 3.49, 17.03], [9.836, 4.206, 21.296], [10.17, 4.241, 23.331], [2.006, 9.547, 19.864], [7.823, 9.154, 14.929], [7.6, 9.866, 17.856], [0.935, 2.082, 17.757], [5.542, 2.822, 13.692], [4.446, 5.975, 16.023], [8.004, 4.167, 20.057], [1.025, 7.759, 19.78], [9.865, 4.501, 17.717], [4.772, 1.579, 11.468], [8.534, 5.591, 17.764], [6.029, 7.835, 19.549], [0.636, 7.503, 14.164], [3.744, 6.648, 20.124], [7.919, 10.391, 16.261], [6.529, 3.982, 16.282], [3.188, 9.688, 15.647], [6.071, 5.478, 18.473], [0.529, 4.787, 16.514], [1.613, 9.929, 17.713], [1.906, 7.016, 15.211], [3.522, 9.255, 21.182], [5.252, 8.127, 16.592], [0.331, 0.453, 17.763], [5.688, 10.415, 16.058], [7.252, 2.474, 20.313], [7.113, 4.123, 17.713], [6.091, 2.483, 12.269], [4.261, 9.96, 16.86], [7.561, 1.482, 12.464], [2.763, 3.96, 19.816]]}, "run_times": ["melt and quench of 2 cells with the learned potential PET-MAD, 64 runs (174 atoms): 2,580 to 5,944 s each on 4 vCPUs (AMD EPYC, Intel Xeon).", "r²SCAN relaxation, 127 runs (174 atoms): 127 to 1,290 s each on 16 vCPUs (AMD EPYC, Intel Xeon).", "HSE06 single point, 4 runs (174 atoms): 1,443 to 2,003 s each on 16 vCPUs (Intel Xeon)."]}